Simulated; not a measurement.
{"formula": "KF·2H2O", "space_group": "Pmc2_1", "property": "point defect", "of": {"defect": "Ba on K's site"}, "method": {"name": "HSE06 supercell at one k-point, with the atoms held where r²SCAN+rVV10 left them after a search in PBEsol, and corrected for its size", "program": "VASP 6.6.1, with our DFT code for the band gap and the permittivities, and pydefect 0.10.1 for the correction"}, "notes": ["Charges from +1 to −1 were calculated, in a supercell of 64 atoms whose images lie 9.6 Å apart. There, at one mean-value k-point, away from Γ, VASP relaxed ten defect structures with PBEsol, and then, with r²SCAN+rVV10, the best at each charge that the defect held. A relaxation stops, often at its first step in the second functional, once it is predicted to gain under 4 meV more in the first or 8 meV in the second, and that gain is counted. One that runs out of steps may have up to 50 meV left. The size correction (after Kumagai and Oba) uses a static permittivity of 3.7 to 4.6 by axis.", "Only the nearest neighbours are listed, so longer bonds may be left out.", "The remaining notes are on the crystal's structure and ground state.", "The gap in r²SCAN+rVV10 is typically 20 to 30% too narrow, by our tests."], "caution": "Some of these results are doubtful; see the notes after them.", "structure": {"cell": {"a": 4.054, "b": 5.099, "c": 8.654}, "sites": [["K", "2a", 0, 0.1093, 0], ["O", "2a", 0, 0.3009, 0.2903], ["O", "2b", 0.5, 0.2068, 0.6048], ["H", "2b", 0.5, 0.2739, 0.7106], ["H", "2b", 0.5, 0.3621, 0.5386], ["H", "4c", 0.1906, 0.4054, 0.3228], ["F", "2b", 0.5, 0.4028, 0.893]], "relaxed_in": "r²SCAN+rVV10", "starting_structure": "a calculated one from the Materials Project"}, "values": {"host_band_gap_eV": 7.27, "stable_charges": [1, 0], "further_charges_may_be_stable": true, "transition_levels": [{"charges": "+1/0", "above_valence_band_eV": null, "below_conduction_band_eV": null}]}, "ground_state": {"method": "r²SCAN+rVV10", "program": "our DFT code", "energy_above_hull_meV_per_atom": 0, "magnetic_order": "none"}, "notes_on_the_results": {"notes": ["VASP then ran HSE06 on two of the defect's structures and on the perfect cell, with the atoms held. Those are the states that were stable in r²SCAN or might become so, and the hybrid hasn't tested any other charge. The valence-band top is the perfect cell's highest level, moved by r²SCAN's step from its k-point to the true top, and the gap of 7.3 eV is HSE06's by our DFT code.", "As the Fermi level rises through the gap, the defect's charge goes from +1 to 0. (+1/0) isn't settled: at a charge of 0, no state was found that holds its electron, but with a calculated band mass of 0.56 free-electron masses that would be bound too tightly for a hydrogen-like model. It isn't known whether the defect can turn negative.", "Counting from the valence-band top, the study from r²SCAN+rVV10's energies, in the same gap, has (+1/0) not settled.", "At a charge of +1, it has 2 F at 2.60 Å, 4 O at 2.68 to 2.73 Å and 8 H at 3.02 to 3.29 Å, where K had 2 F at 2.68 Å, 4 O at 2.70 to 2.77 Å and 8 H at 3.01 to 3.27 Å.", "In HSE06 some of the charge is in a band at a charge of 0, so that state is left out.", "At a charge of −1 the extra electrons spread widely from each of the search's usual starting structures that settled in PBEsol, whose conduction band lies too low. So four distorted starting structures were relaxed again at a k-point where that band lies 0.97 eV higher. None gave a settled structure with those electrons localised in the gap. A DX centre isn't ruled out.", "These further numbers aren't settled. A state at a charge of 0 isn't counted, since some of the charge is in a band. If it is counted, then by HSE06's own states, at +1 and 0, (+1/0) lies 0.17 eV below the conduction-band bottom. The energy of so spread an electron depends on the cell. At its one k-point, the perfect crystal's lowest empty level lies 0.58 eV above the conduction-band bottom, and the electron gains up to 0.18 eV by exchange with itself.", "HSE06 often makes so wide a gap too narrow, by a few tenths of an eV or, in the widest, by over 2 eV, so levels may lie further from one edge or both than is given, and one just inside the true gap may be missed."], "on_the_method": {"known_error": "Twenty donors' levels were 0.13 eV from measured ones on average, but the eight deeper than 0.1 eV were 0.3 off and the worst 1.2."}}, "run_times": {"this_property": ["Our DFT code, r²SCAN single point, 2 runs (16 atoms): 8 s (48 k-points) and 15 s (210 k-points) on 4 vCPUs (AMD EPYC).", "Our DFT code, r²SCAN single point with band energies (16 atoms, 48 k-points, bands at 85 k-points): 7 s on 16 vCPUs (AMD EPYC).", "Our DFT code, r²SCAN single point with band energies, 2 runs (16 atoms, 48 k-points): 8 s (bands at 8 k-points) and 10 s (bands at 16 k-points) on 4 vCPUs (AMD EPYC).", "Our DFT code, HSE06 single point (16 atoms, 32 k-points): 20 s on 16 vCPUs (Intel Xeon).", "Our DFT code, r²SCAN single point with band energies (16 atoms, 108 k-points, bands at 4 k-points): 14 s on 4 vCPUs (Intel Xeon).", "Our DFT code, r²SCAN DFPT Γ-point phonons, permittivity and Born charges with their ground state (16 atoms, 48 k-points, further k-points of its own for the field's response): 39 s on 4 vCPUs (AMD EPYC 9R45).", "pydefect, finite-size charge corrections, 11 runs: 2 to 3 s each on 4 vCPUs, summing to 24 s.", "Its runs, timed or not, include those on the perfect crystal, and the semilocal search for the defect's structures."]}}